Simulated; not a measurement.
{"formula": "CrAg2Au8", "space_group": "P-1", "property": "relaxed structure and formation energy", "method": {"name": "r²SCAN", "program": "dft", "known_error": "On magnetic metals in our tests, it missed measured formation enthalpies by 0.08 eV per atom and volumes by 2% on average. Its competing phases and elements may have used any of our builds. Put on one zero, their energies agreed within 0.13 meV per atom in nine of ten, but about one magnetic run in fifty ended in another state."}, "notes": ["A learned potential took the relaxation's first steps, and DFT finished it. No distortion of lower symmetry was looked for, except any that an order of spins or orbitals brings, so the crystal may be unstable against one.", "The values with spin–orbit coupling rest on a further run, with no atom moved and the spins started along c. All the others leave it out.", "The hull is built from a list of measured and predicted phases of these elements, in the same method. Most of those were relaxed by a learned potential and then loosely by DFT, which in a few left the potential's cell as it was.", "In our tests the cohesive energies of 22 transition metals missed by 0.4 eV per atom on average, and a compound carries its elements' errors in proportion.", "The states at the Fermi level are averaged over about 0.1 eV.", "A label such as Au1 counts that element's sites, in the structure's order.", "The formation energy is relative to antiferromagnetic bcc Cr, fcc Ag and fcc Au.", "Our list of phases has no other structure of this formula, so none was compared.", "r²SCAN puts the magnetic metals Cr, Fe and Co too low in energy beside many of their compounds, so one that has been made can seem unstable, most of all where that element is among its competing phases. In our tests, the formation energies of CoSb, Co₂P, Zr₂Co, HfCo₂, FeGe, FeSi and Cr₃Si lay about 0.1 to 0.2 eV per atom above measured ones, but those of Pt's alloys with Cr or Fe (CrPt₃, FePt, FePt₃ and Fe₃Pt) lay about as far below.", "r²SCAN can give a metal moments that are too large, or that the real one lacks, and can choose the wrong order."], "values": {"formation_energy_eV_per_atom": -0.055, "energy_above_hull_meV_per_atom": 19, "cohesive_energy_eV_per_atom": 3.38, "band_gap_eV": 0.0, "states_at_fermi_level_per_eV_per_atom": 0.29, "unenhanced_sommerfeld_coefficient_mJ_per_K2_per_mol_of_atoms": 0.69, "density_g_per_cm3": 16.09, "volume_Å3_per_atom": 17.3, "magnetic_order": "antiferromagnetic", "kind_of_order_is_decided_in_this_method": true, "net_moment_μB_per_formula_unit": 0.0, "formation_energy_with_spin_orbit_eV_per_atom": -0.056, "band_gap_with_spin_orbit_eV": 0.0, "states_at_fermi_level_with_spin_orbit_per_eV_per_atom": 0.3, "dimensions_of_bonding": 3, "is_polar": false, "nearest_neighbours_Å": {"Au–Au": 2.82, "Cr–Au": 2.85, "Ag–Au": 2.87}, "neighbours": {"Cr": "10 Au at 2.85 to 2.90 Å and 2 Ag at 2.96 Å [cuboctahedron]", "Ag": "11 Au at 2.87 to 2.94 Å and 1 Cr at 2.96 Å [cuboctahedron]", "Au1": "8 Au at 2.82 to 2.97 Å, 2 Cr at 2.86 and 2.90 Å and 2 Ag at 2.90 Å [cuboctahedron]", "Au2": "1 Cr at 2.85 Å, 3 Ag (1 at 2.87, 1 at 2.91 and 1 at 2.94 Å) and 8 Au at 2.88 to 2.98 Å [cuboctahedron]", "Au3": "3 Ag (1 at 2.88, 1 at 2.91 and 1 at 2.92 Å) and 9 Au at 2.88 to 2.97 Å [cuboctahedron]", "Au4": "7 Au at 2.84 to 2.93 Å, 2 Cr at 2.86 and 2.89 Å and 3 Ag (1 at 2.88, 1 at 2.89 and 1 at 2.94 Å) [cuboctahedron]"}, "lowest_mixture_of_other_formulas": [{"formula": "AgAu3", "space_group": "Pm-3m", "share_of_atoms": 0.727, "formation_energy_eV_per_atom": -0.06, "structure_is_from": "the Materials Project"}, {"formula": "CrAu4", "space_group": "I4/m", "share_of_atoms": 0.151, "formation_energy_eV_per_atom": -0.08, "structure_is_from": "the Materials Project"}, {"formula": "CrAu", "space_group": "P4/mmm", "share_of_atoms": 0.121, "formation_energy_eV_per_atom": -0.147, "structure_is_by_analogy": true}], "energy_above_that_mixture_meV_per_atom": 19}, "structure": {"cell": {"a": 5.005, "b": 5.015, "c": 7.728, "alpha": 95.75, "beta": 91.51, "gamma": 99.23}, "sites": [["Cr", "1a", 0, 0, 0], ["Ag", "2i", 0.3657, 0.1848, 0.7261], ["Au", "2i", 0.0874, 0.5457, 0.1771], ["Au", "2i", 0.1768, 0.0893, 0.3577], ["Au", "2i", 0.273, 0.6371, 0.5431], ["Au", "2i", 0.4575, 0.7349, 0.9103]], "relaxed_in": "r²SCAN", "before_relaxation": {"source": "a calculated one from the Alexandria database", "space_group": "P-1", "cell": {"a": 5.05, "b": 5.06, "c": 7.797, "alpha": 95.94, "beta": 91.19, "gamma": 99}, "sites": [["Cr", "1a", 0, 0, 0], ["Ag", "2i", 0.3634, 0.1837, 0.7268], ["Au", "2i", 0.0884, 0.5462, 0.1768], ["Au", "2i", 0.1785, 0.0899, 0.358], ["Au", "2i", 0.2722, 0.6369, 0.5434], ["Au", "2i", 0.4566, 0.7345, 0.9106]]}}, "run_times": {"relaxation_and_ground_state": ["The learned potential PET-OMat, first guess at the structure, which DFT may not use (11 atoms): 10 s on 4 vCPUs (AMD EPYC).", "r²SCAN single point (11 atoms, 60 k-points, spin-polarised): 29 s on 4 vCPUs (Intel Xeon).", "r²SCAN single point, 13 runs (spin-polarised): from 13 s (11 atoms, 168 k-points, light settings) to 2.0 min (22 atoms, 270 k-points) on 16 vCPUs, summing to 6.9 min.", "r²SCAN relaxation, 4 runs (spin-polarised): from 36 s (11 atoms, 216 k-points, 5 steps) to 2.9 min (22 atoms, 270 k-points, 5 steps) on 16 vCPUs, summing to 5.9 min.", "r²SCAN single point with band energies (22 atoms, 270 k-points, bands at 329 k-points, spin-polarised): 3.1 min on 16 vCPUs (AMD EPYC).", "r²SCAN single point with density of states (22 atoms, 60 k-points, 480-point k-mesh for the density of states, spin-polarised): 1.7 min on 16 vCPUs (Intel Xeon).", "r²SCAN+SOC single point with density of states (22 atoms, 60 k-points, 480-point k-mesh for the density of states): 7.0 min on 16 vCPUs (Intel Xeon).", "Together these used 6.6 vCPU-hours."]}}